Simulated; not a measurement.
{"formula": "BaYb6Si7O24", "space_group": "P2_1/m", "property": "Bader charges", "method": {"name": "r²SCAN, with Bader's analysis of the density", "program": "our DFT code", "known_error": "In our tests on over 100 crystals, our DFT code's and VASP's mean charges of an element differed by 0.01 e in the median, and by about 0.3 e at most, in perchlorates, where our DFT code's match a calculation with all the electrons."}, "notes": ["Sites are numbered by element in the order of the structure's list, and are given only where an element's atoms differ by 0.05 e or more.", "A Bader charge is not an oxidation state: in a salt it's usually smaller, and in an alloy it also counts how the atoms share the space.", "Our own script averages the atoms' charges, and gives any maximum of the density on a bond between two like atoms of a non-metal or metalloid to those atoms.", "The values leave out spin–orbit coupling.", "The remaining notes are on the crystal's structure and ground state.", "r²SCAN binds trivalent Yb too weakly, by about 0.6 eV for each Yb atom beyond its usual error, and divalent YbCl₂ by 0.4, in our tests against measurement. It also puts Yb's filled 4f levels too high, which narrows the gap of a compound of divalent Yb or closes it.", "Beside the open 4f shell of trivalent Ce, Eu or Yb, the gap in r²SCAN usually opens at the 4f levels, and was 4 to 8 times too narrow in our tests on five oxides.", "With spin–orbit coupling a gap in r²SCAN is usually too narrow, so it needn't be nearer the real one than the gap without.", "r²SCAN can choose the wrong magnetic order, or give one to a crystal that really has none."], "caution": "The crystal's structure or ground state is in some doubt; see the notes after the results.", "values": {"mean_charges_e": {"Ba": 1.67, "Yb": 2.23, "Si": 3.33, "O": -1.6}, "charges_of_unlike_sites_e": {"O1": -1.6, "O2": -1.59, "O3": -1.7, "O4": -1.71, "O5": -1.59, "O6": -1.57, "O7": -1.57, "O8": -1.57, "O9": -1.56, "O10": -1.58, "O11": -1.58, "O12": -1.56, "O13": -1.59}, "mean_basin_volumes_Å3": {"Ba": 25.1, "Yb": 12.6, "Si": 2.8, "O": 15.5}}, "structure": {"cell": {"a": 5.524, "b": 27.309, "c": 6.818, "beta": 107.06}, "sites": [["Ba", "2e", 0.2194, 0.25, 0.1024], ["Yb", "4f", 0.281, 0.0985, 0.4101], ["Yb", "4f", 0.3203, 0.5428, 0.8185], ["Yb", "4f", 0.3785, 0.6844, 0.2302], ["Si", "2e", 0.0414, 0.25, 0.5735], ["Si", "4f", 0.1775, 0.1126, 0.8871], ["Si", "4f", 0.2218, 0.5258, 0.2985], ["Si", "4f", 0.2519, 0.6675, 0.7022], ["O", "2e", 0.3349, 0.25, 0.7122], ["O", "2e", 0.8441, 0.25, 0.7092], ["O", "4f", -0.0047, 0.2023, 0.4211], ["O", "4f", 0.0057, 0.0646, 0.7964], ["O", "4f", 0.0077, 0.1596, 0.9001], ["O", "4f", 0.0839, 0.0255, 0.3244], ["O", "4f", 0.1212, 0.6154, 0.7234], ["O", "4f", 0.3484, 0.1236, 0.7316], ["O", "4f", 0.3598, 0.0958, 0.111], ["O", "4f", 0.3869, 0.6943, 0.9164], ["O", "4f", 0.3897, 0.5188, 0.1398], ["O", "4f", 0.3927, 0.5477, 0.5163], ["O", "4f", 0.4445, 0.6643, 0.5605]], "relaxed_in": "r²SCAN", "starting_structure": "a measured one from the Crystallography Open Database"}, "ground_state": {"method": "r²SCAN", "program": "our DFT code", "energy_above_hull_meV_per_atom": 0, "magnetic_order": "ferrimagnetic", "kind_of_order_is_decided_in_this_method": false}, "notes_on_the_results": {"notes": ["The remaining notes are on the crystal's structure and ground state.", "The magnetic order is undecided, since the lowest states are too close to rank with confidence.", "The ground state's band edges weren't searched for again with spin–orbit coupling, so its gap with that may be too wide."]}, "run_times": {"this_property": ["Our DFT code, r²SCAN single point with Bader charges, with its SCF unconverged (76 atoms, 40 k-points, spin-polarised): 11 min on 16 vCPUs (AMD EPYC).", "Our DFT code, r²SCAN single point with Bader charges (76 atoms, 40 k-points, spin-polarised): 22 min on 32 vCPUs (AMD EPYC).", "Together these used 15 vCPU-hours."]}}